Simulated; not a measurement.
{"formula": "SrCu8P4", "space_group": "I4/m", "property": "plasma frequency and Fermi velocity", "method": {"name": "r²SCAN", "program": "The DFT code and BoltzTraP2 26.3.1", "known_error": "In our tests on 28 metals, its plasma frequencies missed the measured ones by 13% in the median and were mostly too high, most of all in the magnets Fe and FeSn, at 1.7 and 2.6 times the measured."}, "notes": ["BoltzTraP2 interpolated the bands from 1142 irreducible k-points. The sums over the Fermi surface are at 300 K, without spin–orbit coupling. The plasma frequency is Drude's, unscreened. All electrons are taken to have one mean free path λ, which isn't calculated. Correlations that make electrons heavier are left out."], "values": {"plasma_frequency_eV": 3.44, "rms_fermi_velocity_1e5_m_per_s": 4.8, "resistivity_times_mean_free_path_1e-16_ohm_m2": 20.8, "lowest_plasma_frequency_eV": 2.73, "highest_plasma_frequency_eV": 4.53, "resistivity_times_mean_free_path_along_best_axis_1e-16_ohm_m2": 12.4, "resistivity_times_mean_free_path_along_worst_axis_1e-16_ohm_m2": 31.5}, "structure": {"cell": {"a": 10.079, "c": 3.804}, "sites": [["Sr", "2a", 0, 0, 0], ["Cu", "8h", 0.0152, 0.3659, 0], ["Cu", "8h", 0.2282, 0.662, 0], ["P", "8h", 0.2376, 0.4265, 0]], "relaxed_in": "r²SCAN", "starting_structure": "a calculated one, made by putting other elements into a structure from the Materials Project or the Crystallography Open Database and relaxing it with the learned potential PET-OMat"}, "ground_state": {"method": "r²SCAN", "program": "dft", "energy_above_hull_meV_per_atom": 3, "magnetic_order": "none"}, "notes_on_the_results": {"notes": ["The plasma frequency is 2.73 eV in the ab plane and 4.53 along c, with a root mean square of 3.44. On their own k-mesh, these sums have 0.29 states per eV and atom at the Fermi level.", "The resistivity times λ is 31.5 × 10⁻¹⁶ Ω m² in the ab plane and 12.4 along c, with a harmonic mean of 20.8."]}, "run_times": {"this_property": ["r²SCAN single point with band energies, 8 runs (13 atoms, 320 k-points): from 11 s (bands at 56 k-points) to 28 s (bands at 320 k-points) on 16 vCPUs (AMD EPYC), summing to 2.9 min.", "BoltzTraP2, band interpolation and Boltzmann transport, 4 runs (13 atoms, 6 bands): from 3 s (56 irreducible k-points) to 7 s (1,142 irreducible k-points) on 4 vCPUs (Intel Xeon), summing to 16 s.", "Together these used 48 vCPU-minutes."]}}